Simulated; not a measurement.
{"material": "V(110) on Y₂O₃(110) (bixbyite structure)", "family": "metal films on oxides and halides", "design": {"metal": "V(110)", "substrate": "Y2O3(110)"}, "interface": "V(110) on Y₂O₃(110) (bixbyite structure)", "metal_structure": "bcc", "model": "A clean film on a clean face, at 0 K. It is strained to a common cell with at least six of its atoms to a layer, and never to a smaller one or a multiple of that, even where the two lattices match, so it usually meets the face at many different sites. The work of adhesion is the work to part them, or twice the metal's surface energy if that is less. The contact angle follows from it by the Young–Dupré equation.", "method": "r²SCAN+rVV10 with PAW at 450 eV, in the DFT code. The learned potential PET-MAD searched for the face's reconstruction and the film's placing, and DFT relaxed the lowest that it found, with the ceramic's lower half held and the film's outer layers rigid. There is no dipole correction. Each material's crystal and surface energy, and an insulator's band edges, were calculated once beforehand, and aren't among this design's timed runs.", "check_against_measurements": {"summary": "The work of adhesion was compared with published wetting, mostly read at second hand (Harding 1970, Ogino 1973, Li 1992, Gladkikh 2015, and others). Nearly all is of liquid drops, whose works were divided by 0.78, the median ratio of the liquids' measured tensions to the calculated surface energies. On 46 pairs, changes were 0.73 J/m² off, against 0.84 for predicting none, but changes of substrate alone were no better than predicting none, and Fe, Co and Ni on silica came out about 1 J/m² too low. So the least change is supported only for a change of metal. A single contact angle, fitted to all pairs, does better, at 0.60. Pairs that reacted in the laboratory were left out, though some are allowed here, such as Ti on MgO. The angle was not scored, and the height and the barrier are unchecked. Three pairs that were found later, on Y₂O₃ and BaTiO₃, were missed by 0.4 to 0.6 J/m², and leave those figures nearly as they are. Only 16 of the listed crystals were compared, so the rest are unchecked, as are films of Sb, Bi and compounds.", "properties": {"work of adhesion": {"bar": "missed, with an error in a change of 0.73 J/m² where at most 0.45 was allowed, and 73% of signs right where 80% were needed", "least_change_taken_as_resolved": "0.8 J/m²"}}, "failed": {"a work of adhesion's change between two substrates": "an error in a change of 0.68 J/m², against a bar of 0.45 and 0.60 for predicting no change"}}, "known_limit": "The work to part is the strained film's, while the metal's surface energy is the unstrained one. The contact angle, the cap on the work of adhesion and any interface energy therefore mix the two, and may be biased where the strain changes the film's area by over 5%, as it does in this cell. The size of that bias wasn't calculated.", "work_of_adhesion_J_per_m2": 1.72, "work_to_part_J_per_m2": 1.72, "work_to_part_before_sides_relax_J_per_m2": 3.22, "work_to_part_by_PET_MAD_J_per_m2": 1.48, "contact_angle_degrees": 114, "metal_surface_energy_J_per_m2": 2.92, "ceramic_surface_energy_mean_of_both_faces_J_per_m2": 1.51, "first_layer_above_highest_ceramic_atom_angstrom": 1.65, "first_layer_to_nearest_ceramic_atom": {"V–O": {"least_angstrom": 1.95, "mean_angstrom": 2.61}, "V–Y": {"least_angstrom": 2.72, "mean_angstrom": 3.08}}, "area_angstrom2": 79.2, "film_principal_strains": [0.0266, 0.0266], "angle_as_laid_between_film_shortest_in_plane_bond_and_face_shortest_repeat_degrees": 15.8, "k_mesh": [3, 3, 1], "electron_barrier_with_HSE06_edges_eV": 1.41, "ceramic_HSE06_gap_on_its_mesh_eV": 5.69, "barrier_range_over_the_middle_atoms_eV": 0.52, "barrier_definition": "The bulk's HSE06 conduction edge, lined up on the electrostatic potential at the slab's middle atoms, less the slab's r²SCAN+rVV10 Fermi level. The range is the span of those atoms' line-ups. That span is between single sites of a thin, relaxed slab, and isn't the mean's error. In 101 test designs the innermost atoms alone moved the mean by at most about 0.25 eV.", "bulk_HSE06_and_r2SCAN_edges_seconds_on_16_CPUs": 275, "structure_relaxed_by_PET_MAD": {"cell_angstrom": [[-3.055, 8.641, 0.0], [-9.165, 0.0, 0.0], [0.0, 0.0, 32.941]], "elements": ["O", "Y", "O", "O", "Y", "Y", "O", "O", "Y", "O", "Y", "O", "O", "O", "Y", "Y", "O", "O", "O", "Y", "O", "Y", "O", "O", "Y", "Y", "O", "O", "Y", "O", "Y", "O", "O", "O", "Y", "Y", "O", "O", "O", "Y", "O", "Y", "O", "O", "Y", "Y", "O", "O", "Y", "O", "Y", "O", "O", "O", "Y", "Y", "O", "O", "O", "Y", "O", "Y", "O", "O", "Y", "Y", "O", "O", "Y", "O", "Y", "O", "O", "O", "Y", "Y", "O", "O", "O", "Y", "V", "V", "V", "V", "V", "V", "V", "V", "V", "V", "V", "V", "V", "V", "V", "V", "V", "V", "V", "V", "V", "V", "V", "V", "V", "V", "V", "V", "V", "V", "V", "V", "V", "V", "V", "V", "V", "V", "V", "V", "V", "V", "V", "V", "V", "V", "V", "V"], "positions_angstrom": [[-3.92, 4.39, 5.5], [-7.374, 8.434, 5.7], [-6.876, 6.312, 5.565], [-9.703, 2.736, 5.732], [-4.6, 6.423, 5.876], [-7.662, 2.129, 5.909], [-5.504, 1.663, 5.784], [-2.401, 6.682, 6.081], [-1.822, 4.477, 6.059], [-5.33, 8.624, 6.123], [-4.784, 3.307, 7.224], [-8.303, 0.817, 7.447], [-8.297, 7.821, 7.514], [-7.094, 3.423, 7.501], [-7.466, 5.655, 7.609], [-1.335, 1.385, 7.526], [-9.658, 5.267, 7.75], [-5.146, 5.54, 7.792], [-2.595, 3.245, 7.749], [-10.524, 7.386, 7.859], [-2.322, 0.101, 9.156], [-7.428, 2.013, 9.287], [-5.114, 2.201, 9.238], [-2.597, 6.333, 9.424], [-4.58, 0.002, 9.524], [-1.542, 4.313, 9.504], [-9.64, 2.306, 9.548], [-7.107, 6.431, 9.734], [-4.792, 6.62, 9.734], [-9.907, 8.563, 9.817], [-1.72, 1.218, 11.097], [-9.642, 5.394, 11.198], [-7.105, 3.055, 11.22], [-2.582, 3.374, 11.29], [-10.891, 7.281, 11.364], [-4.781, 2.96, 11.364], [-5.115, 5.175, 11.445], [-3.914, 0.801, 11.519], [-3.914, 7.835, 11.528], [-7.44, 5.26, 11.606], [-6.959, -0.007, 12.972], [-10.503, 4.187, 12.974], [-0.709, 1.93, 13.01], [-6.83, 6.795, 13.198], [-7.628, 2.16, 13.239], [-4.572, 6.477, 13.223], [-2.333, 6.16, 13.359], [-5.372, 2.384, 13.508], [-4.783, 0.13, 13.454], [-8.311, 4.308, 13.59], [-10.895, 7.692, 14.896], [-5.238, 5.138, 15.017], [-2.213, 3.522, 14.971], [-4.054, 7.773, 15.096], [-1.31, 1.352, 15.048], [-7.434, 5.658, 15.101], [-3.536, 0.918, 15.262], [-8.152, 1.26, 15.315], [-8.706, 7.531, 15.337], [-4.385, 3.11, 15.346], [-8.381, 4.385, 16.722], [-4.395, 6.32, 16.8], [-11.245, 6.519, 16.839], [-5.638, 1.982, 16.955], [-1.506, 4.324, 16.974], [-7.631, 8.649, 16.934], [-6.59, 6.681, 17.094], [-0.965, 2.149, 17.131], [-7.837, 2.265, 17.307], [-3.762, 4.196, 17.356], [-7.734, 5.511, 18.595], [-3.656, 0.85, 18.793], [-4.077, 7.372, 18.87], [-8.625, 7.663, 19.682], [-4.741, 2.883, 18.83], [-10.96, 7.174, 18.998], [-8.234, 0.826, 19.087], [-9.92, 5.053, 19.024], [-6.918, 3.522, 19.038], [-1.474, 0.878, 18.777], [-4.442, 7.381, 20.828], [-6.938, 8.634, 20.743], [-9.396, 9.095, 21.057], [-11.705, 9.854, 21.005], [-5.191, 10.77, 21.39], [-7.907, 11.229, 21.622], [-10.357, 12.025, 20.935], [-12.993, 13.079, 20.842], [-6.428, 13.427, 21.382], [-8.976, 14.121, 21.375], [-8.495, 6.429, 21.264], [-11.18, 6.988, 21.751], [-3.891, 6.248, 23.292], [-6.389, 7.015, 23.156], [-8.902, 7.737, 23.192], [-11.447, 8.58, 23.319], [-4.784, 9.112, 23.092], [-7.3, 9.788, 23.227], [-9.933, 10.594, 23.212], [-12.405, 11.331, 23.144], [-5.805, 12.024, 23.266], [-8.448, 12.774, 23.326], [-10.953, 13.472, 23.217], [-13.418, 14.132, 23.301], [-4.306, 7.714, 25.337], [-6.852, 8.434, 25.337], [-9.398, 9.154, 25.337], [-11.944, 9.874, 25.337], [-5.324, 10.594, 25.337], [-7.87, 11.314, 25.337], [-10.416, 12.035, 25.337], [-12.962, 12.755, 25.337], [-6.343, 13.475, 25.337], [-8.889, 14.195, 25.337], [-8.38, 6.274, 25.337], [-10.926, 6.994, 25.337], [-3.797, 6.274, 27.441], [-6.343, 6.994, 27.441], [-8.889, 7.714, 27.441], [-11.435, 8.434, 27.441], [-4.815, 9.154, 27.441], [-7.361, 9.874, 27.441], [-9.907, 10.594, 27.441], [-12.453, 11.314, 27.441], [-5.834, 12.035, 27.441], [-8.38, 12.755, 27.441], [-10.925, 13.475, 27.441], [-13.471, 14.195, 27.441]]}, "structure_relaxed_by_DFT": {"cell_angstrom": [[-3.055, 8.641, 0.0], [-9.165, 0.0, 0.0], [0.0, 0.0, 32.941]], "elements": ["O", "Y", "O", "O", "Y", "Y", "O", "O", "Y", "O", "Y", "O", "O", "O", "Y", "Y", "O", "O", "O", "Y", "O", "Y", "O", "O", "Y", "Y", "O", "O", "Y", "O", "Y", "O", "O", "O", "Y", "Y", "O", "O", "O", "Y", "O", "Y", "O", "O", "Y", "Y", "O", "O", "Y", "O", "Y", "O", "O", "O", "Y", "Y", "O", "O", "O", "Y", "O", "Y", "O", "O", "Y", "Y", "O", "O", "Y", "O", "Y", "O", "O", "O", "Y", "Y", "O", "O", "O", "Y", "V", "V", "V", "V", "V", "V", "V", "V", "V", "V", "V", "V", "V", "V", "V", "V", "V", "V", "V", "V", "V", "V", "V", "V", "V", "V", "V", "V", "V", "V", "V", "V", "V", "V", "V", "V", "V", "V", "V", "V", "V", "V", "V", "V", "V", "V", "V", "V"], "positions_angstrom": [[-3.92, 4.39, 5.5], [-7.374, 8.434, 5.7], [-6.876, 6.312, 5.565], [-9.703, 2.736, 5.732], [-4.6, 6.423, 5.876], [-7.662, 2.129, 5.909], [-5.504, 1.663, 5.784], [-2.401, 6.682, 6.081], [-1.822, 4.477, 6.059], [-5.33, 8.624, 6.123], [-4.784, 3.307, 7.224], [-8.303, 0.817, 7.447], [-8.297, 7.821, 7.514], [-7.094, 3.423, 7.501], [-7.466, 5.655, 7.609], [-1.335, 1.385, 7.526], [-9.658, 5.267, 7.75], [-5.146, 5.54, 7.792], [-2.595, 3.245, 7.749], [-10.524, 7.386, 7.859], [-2.322, 0.101, 9.156], [-7.428, 2.013, 9.287], [-5.114, 2.201, 9.238], [-2.597, 6.333, 9.424], [-4.58, 0.002, 9.524], [-1.542, 4.313, 9.504], [-9.64, 2.306, 9.548], [-7.107, 6.431, 9.734], [-4.792, 6.62, 9.734], [-9.907, 8.563, 9.817], [-1.72, 1.218, 11.097], [-9.642, 5.394, 11.198], [-7.105, 3.055, 11.22], [-2.582, 3.374, 11.29], [-10.891, 7.281, 11.364], [-4.781, 2.96, 11.364], [-5.115, 5.175, 11.445], [-3.914, 0.801, 11.519], [-3.914, 7.835, 11.528], [-7.44, 5.26, 11.606], [-6.965, -0.001, 12.935], [-10.494, 4.177, 12.983], [-0.709, 1.92, 12.988], [-6.836, 6.803, 13.159], [-7.63, 2.158, 13.255], [-4.576, 6.476, 13.232], [-2.329, 6.154, 13.328], [-5.372, 2.381, 13.477], [-4.788, 0.134, 13.477], [-8.307, 4.312, 13.555], [-10.902, 7.692, 14.883], [-5.249, 5.123, 14.96], [-2.198, 3.497, 14.939], [-4.054, 7.772, 15.048], [-1.315, 1.346, 15.064], [-7.437, 5.674, 15.087], [-3.544, 0.915, 15.236], [-8.157, 1.256, 15.288], [-8.711, 7.539, 15.288], [-4.378, 3.1, 15.338], [-8.392, 4.389, 16.653], [-4.394, 6.318, 16.77], [-11.242, 6.505, 16.767], [-5.639, 2.0, 16.902], [-1.506, 4.308, 16.986], [-7.658, 8.651, 16.964], [-6.594, 6.686, 17.013], [-0.946, 2.118, 17.132], [-7.82, 2.282, 17.309], [-3.757, 4.202, 17.273], [-7.744, 5.559, 18.529], [-3.58, 0.925, 18.683], [-4.093, 7.389, 18.745], [-8.581, 7.69, 19.432], [-4.717, 2.932, 18.803], [-10.948, 7.191, 18.929], [-8.122, 0.827, 19.08], [-9.903, 5.106, 18.938], [-6.893, 3.588, 18.955], [-1.433, 0.901, 18.823], [-4.478, 7.064, 20.664], [-7.13, 8.733, 20.658], [-9.479, 9.145, 20.86], [-11.745, 9.998, 21.038], [-5.162, 11.029, 21.3], [-7.909, 11.171, 21.534], [-10.364, 11.994, 20.866], [-13.001, 13.155, 20.797], [-6.402, 13.433, 21.2], [-8.966, 13.942, 21.21], [-8.497, 6.52, 21.178], [-11.247, 7.007, 21.626], [-3.897, 6.289, 23.155], [-6.39, 7.004, 23.004], [-8.9, 7.742, 23.101], [-11.414, 8.608, 23.225], [-4.746, 9.092, 22.856], [-7.262, 9.76, 23.111], [-9.912, 10.616, 23.095], [-12.407, 11.358, 23.06], [-5.815, 12.061, 23.178], [-8.444, 12.799, 23.204], [-10.977, 13.507, 23.082], [-13.426, 14.2, 23.185], [-4.295, 7.724, 25.124], [-6.84, 8.444, 25.124], [-9.386, 9.165, 25.124], [-11.932, 9.885, 25.124], [-5.313, 10.605, 25.124], [-7.859, 11.325, 25.124], [-10.405, 12.045, 25.124], [-12.951, 12.765, 25.124], [-6.331, 13.485, 25.124], [-8.877, 14.205, 25.124], [-8.368, 6.284, 25.124], [-10.914, 7.004, 25.124], [-3.785, 6.284, 27.228], [-6.331, 7.004, 27.228], [-8.877, 7.724, 27.228], [-11.423, 8.444, 27.228], [-4.804, 9.165, 27.228], [-7.35, 9.885, 27.228], [-9.896, 10.605, 27.228], [-12.442, 11.325, 27.228], [-5.822, 12.045, 27.228], [-8.368, 12.765, 27.228], [-10.914, 13.485, 27.228], [-13.46, 14.205, 27.228]]}, "notes_on_the_results": {"warnings": ["The ceramic's highest atom, from which the height is taken, is one O that stands 0.48 Å higher than the top of the bare face. It needn't have risen alone."]}, "run_times": ["search of a film's placings with PET-MAD (128 atoms): 109 s on 16 vCPUs (AMD EPYC).", "r²SCAN+rVV10 relaxation of a slab, 5 runs (48 to 128 atoms): 33 to 601 s each on 16 vCPUs (AMD EPYC).", "r²SCAN+rVV10 levels of a slab (128 atoms): 72 s on 16 vCPUs (AMD EPYC)."]}